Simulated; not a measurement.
{"property": "capture of carriers at a defect's level", "host": "bixbyite In₂O₃", "formula": "In2O3", "space_group": "Ia-3", "defect": "Si on a site of In next to a vacancy of In", "symbol": "Si_In–v_In", "level": "(+1/0)", "lies_on": "site 2 of In's 2 kinds (6 O at a mean 2.19 Å in the crystal) and site 2 of In's 2 kinds (6 O at a mean 2.19 Å in the crystal)", "series": ["Capture at the levels of Si_In–v_In in bixbyite In₂O₃", "Capture at the (+1/0) level of Si_In in bixbyite In₂O₃, alone and with a neighbouring defect", "Capture at the (+1/0) level of v_In in bixbyite In₂O₃, alone and with a neighbouring defect"], "method": "Every value is calculated by DFT, and not measured, in our plane-wave PAW DFT code. Each is under its method's name: the screened hybrid HSE06; DD-r²SCAN, which is r²SCAN with a share of 1/ε∞ = 0.232 of unscreened exact exchange; the middle-range hybrid HISS; or plain r²SCAN, whose gap is too narrow. The cell has 160 sites, on r²SCAN's lattice, with one mean-value k-point and smooth cutoffs centred on 510 eV (HSE06 and HISS) and 540 eV (DD-r²SCAN and r²SCAN). Each charge's start came from a search of many sites, shapes and spins in r²SCAN and HSE06, on an earlier build. HSE06 relaxed those starts. To find two states that a downhill path joins, one charge's structure is then given the other charge and relaxed. Each method relaxed both states at those spins, and followed each along the line through the minima, with closed shells kept unpolarised. Lower electronic states were searched for at both minima's structures, and not at the other points. The points take a looser SCF tolerance than the default, which moved a test's energy by under 0.2 meV. Where the carrier leaves its orbital on the defect, the difference of the two curves is extended as a straight line. Levels have Kumagai and Oba's correction (Phys. Rev. B 89, 195205), and count from that method's own band edges. The ions beyond the cell are added, as a second vibration that a point charge displaces, to the relaxation energies, Huang–Rhys factors, light, barriers and cross-sections. Cross-sections follow Alkauskas, Yan and Van de Walle (Phys. Rev. B 90, 075202), on each method's anharmonic curves. All take HSE06's electron–phonon coupling with the bands within 26 meV of the edge, uncorrected for the cell's charge, and a point charge's Sommerfeld factor at HSE06's harmonic mean mass. That analysis is by our own code. There is no spin–orbit coupling, dispersion term, vibrational entropy or narrowing of the gap by vibrations.", "lab_check": {"result": "This kind missed most of the marks that were set before it was compared with measurements. Only its levels passed. The figures are HSE06's, mostly for Si, Ge and GaN, and no gate oxide or silicon nitride was checked.", "levels": "Passed in HSE06 and DD-r²SCAN, and missed in the other two. 55 of 57 were found, and missed by 0.13 eV on average (10% of the gap), and by up to 0.67. DD-r²SCAN's missed by 0.13, HISS's by 0.18 and r²SCAN's by 0.28. Differences within a host missed by 0.14 eV, which is 90% of their mean size, though those over 0.2 eV had the right sign in 93% of pairs. The only three in oxides (Ga₂O₃ and ZnO) were all about 0.4 eV too shallow (34 to 71% of their depth). HSE06's gaps of GaN and AlN are 8% too narrow, and the other hybrids' 5 to 16% too wide. Oxides' gaps may be further off.", "relaxation_energies": "Missed. 20 were too large by 0.17 eV on average (53% of the measured mean), as an offset and not a factor, and the other hybrids' were larger still. In GaN about 0.07 eV of that comes from how the measured ones are defined. Changes within a host were good to 28%, and those over 0.1 eV had the right sign in 96% of pairs. Ten phonon energies were 37% too low, largely as they leave out the ions beyond the cell.", "light": "Missed. All 16 energies were too low, by 0.45 eV on average (17%; DD-r²SCAN's missed by 12% and HISS's by 11%) and by up to 1.3 in ZnO, though changes over 0.2 eV within a host all had the right sign. Ten widths in GaN were within 11% on average, but their order was unreliable.", "cross_sections": "Missed badly. 30 of 44 got a value. The 16 that release under three times their relaxation energy were off by a median factor of 10, and by up to 10⁵. The other 14 were off by a median factor of about 6,000, and by up to 10¹⁰ or more, nearly all too low, as were all 7 at attractive centres.", "barriers": "Missed. The cross-sections' own had a value for only 11, which missed by 0.02 eV on average, or as much as their size. Of the 16 classical barriers on the curves, 8 were under 0.1 eV, and the rest were 0.12 to 2.3 eV. So a high barrier or a small cross-section here doesn't show that the real capture is slow."}, "known_error": "A random sample, of 69 levels of 25 defects, was repeated in HSE06 in a cell about twice as large, at one k-point. In gaps over 2 eV the levels moved by 0.3% of the gap on average, the relaxation energies by 1.5% of their mean and the barriers by 5% of theirs. In narrower gaps those were 1.3%, 7% and 27%, the last mostly in a few cases. Cross-sections typically moved under twofold, but at worst by over 10⁵ (in Ge). By the later, fuller set of those repeats, about one in nine distances between the minima, and one in seven Huang–Rhys factors, moved by 10% or more. Searching 26 crossings in all coordinates changed their barriers by about 20% of their mean, and lowered 5 by over 0.1 eV. In a small cell, VASP's HSE06 repeated 172 sums of the two relaxation energies to 0.3% of their mean in the wider gaps, and to 0.5% in the narrower. In one more it ended in another electronic state, and was 55% higher. A barrier that rests on an extended curve is rough. Searching 61 defects again, with three times the random moves, found a lower state at 7 of their 183 stable charges (4%).", "definitions": "Q is the mass-weighted distance along the straight line from the higher charge's minimum (x = 0) to the lower's (x = 1). A charge's relaxation energy is its energy at the other's structure above its own minimum. Its phonon energy is from the cell's curvature along Q about that minimum, and its Huang–Rhys factor counts the phonons in its relaxation. A barrier on the curves is the least classical energy at which the two states meet, with the carrier at its band's edge. Tunnelling or a crossing off the line can make a real activation energy far lower, and a repulsive centre's field adds to it. Marcus's is (released − λ)²/4λ, for the mean relaxation energy λ, where the two are within twofold. A capture is inverted if it releases more than the final charge's relaxation energy. Light's energies are vertical ones, between the level and that band's edge. They're given where they lie in the gap and both charges keep the carrier on the defect, and don't show that it glows. A width is at half height, for a Gaussian. It takes one vibration along the line for all those in the cell, and so is narrower than they would give wherever soft and stiff ones both take part. A cross-section is for direct capture by many phonons alone, into one final structure, and is the coefficient over √(3kT/m), with the density-of-states mass. It leaves out capture through excited or hydrogen-like states, other vibrations, Auger capture and light, so a real one can be far larger. The carrier is taken to be in its band, though many oxides trap holes by themselves. A host's atom between the sites, with an empty site beside it, has sometimes just swung aside by about 1 Å, with its bonds whole. A small v is a vacancy.", "notes_with_values_in_HSE06_unless_they_name_another_method": ["In this host HSE06 traps a hole with no defect, about 0.12 eV from its band's edge. So a defect binds one only by as much as its level is deeper than that.", "Some of these results are doubtful; see the notes after them."], "band_gap_eV": {"HSE06": 2.6, "DD-r²SCAN": 3.52, "HISS": 3.55, "r²SCAN": 1.67}, "level_above_valence_band_eV": {"HSE06": 1.96, "DD-r²SCAN": 2.43, "HISS": 2.45, "r²SCAN": 1.16}, "distance_between_the_minima_u½Å": {"HSE06": 3.45, "DD-r²SCAN": 3.41, "HISS": 3.42, "r²SCAN": 3.39}, "longest_move_of_an_atom_Å": {"HSE06": 0.15, "DD-r²SCAN": 0.15, "HISS": 0.15, "r²SCAN": 0.15}, "part_of_each_relaxation_energy_from_ions_beyond_the_cell_eV": 0.22, "states": [{"charge": 1, "net_spin_μB": 1, "structure_in_HSE06": "One Si lies 0.30 Å from a 6-fold site of In, with 4 O at 1.64 to 1.70 Å. A 6-fold site of In is empty, 3.51 Å from the Si. Of the host's other atoms, these have drawn together: O–O from 2.96 to 1.30 Å. Of the host's other atoms, these have drawn apart: In–O from 2.23 to 3.08 Å and In–O from 2.14 to 2.85 Å.", "relaxation_energy_eV": {"HSE06": 1.4, "DD-r²SCAN": 1.49, "HISS": 1.59, "r²SCAN": 0.98}, "phonon_energy_meV": {"HSE06": 31, "DD-r²SCAN": 32, "HISS": 33, "r²SCAN": 28}, "Huang_Rhys_factor": {"HSE06": 42.0, "DD-r²SCAN": 43.0, "HISS": 45.0, "r²SCAN": 30.0}}, {"charge": 0, "net_spin_μB": 0, "structure_in_HSE06": "One Si lies 0.30 Å from a 6-fold site of In, with 4 O at 1.64 to 1.70 Å. A 6-fold site of In is empty, 3.51 Å from the Si. Of the host's other atoms, these have drawn together: O–O from 2.96 to 1.45 Å. Of the host's other atoms, these have drawn apart: In–O from 2.23 to 2.97 Å and In–O from 2.14 to 2.87 Å.", "relaxation_energy_eV": {"HSE06": 1.43, "DD-r²SCAN": 1.53, "HISS": 1.61, "r²SCAN": 1.16}, "phonon_energy_meV": {"HSE06": 30, "DD-r²SCAN": 31, "HISS": 32, "r²SCAN": 28}, "Huang_Rhys_factor": {"HSE06": 44.0, "DD-r²SCAN": 45.0, "HISS": 47.0, "r²SCAN": 36.0}}], "electron_capture": {"reaction": "Si_In–v_In(+1) + e⁻ → Si_In–v_In(0)", "centre": "attractive", "energy_released_eV": {"HSE06": 0.64, "DD-r²SCAN": 1.09, "HISS": 1.1, "r²SCAN": 0.51}, "barrier_on_the_curves_eV": {"DD-r²SCAN": 0.03, "HISS": 0.04}, "Marcus's_barrier_eV": {"HSE06": 0.11, "DD-r²SCAN": 0.03, "HISS": 0.04, "r²SCAN": 0.07}, "absorbed_light_that_frees_the_carrier_eV": {"HSE06": 2.05, "DD-r²SCAN": 2.58, "HISS": 2.69, "r²SCAN": 1.5}, "doubts_on_the_cross_section": "An attractive centre often captures much faster through its hydrogen-like states.", "direct_multiphonon_cross_section_at_300_K_cm²": {"HSE06": 1.2e-16, "DD-r²SCAN": 3.4e-15, "HISS": 2.4e-15, "r²SCAN": 1.8e-16}, "its_range_among_the_hybrids_in_decades": 1.5, "in_HSE06": {"coupling_eV_per_u½Å": 0.012, "coupling_taken_at": "Si_In–v_In(0)", "Sommerfeld_factor_at_300_K": 7.3, "coefficient_at_300_K_cm³_per_s": 3.1e-09, "cross_section_cm²": {"150 K": 2.6e-17, "450 K": 2.4e-16}, "its_activation_energy_near_300_K_eV": 0.05}}, "hole_capture": {"reaction": "Si_In–v_In(0) + h⁺ → Si_In–v_In(+1)", "centre": "neutral", "energy_released_eV": {"HSE06": 1.96, "DD-r²SCAN": 2.43, "HISS": 2.45, "r²SCAN": 1.16}, "barrier_rests_on_an_extended_curve_in": "HSE06, DD-r²SCAN and r²SCAN", "barrier_on_the_curves_eV": {"HSE06": 0.07, "r²SCAN": 0.02}, "Marcus's_barrier_eV": {"HSE06": 0.05, "DD-r²SCAN": 0.14, "HISS": 0.11, "r²SCAN": 0.0}, "emitted_light_eV": {"HSE06": 0.56, "DD-r²SCAN": 0.94, "HISS": 0.86, "r²SCAN": 0.17}, "its_width_at_0_K_eV": {"DD-r²SCAN": 0.51, "HISS": 0.55}, "direct_multiphonon_cross_section_at_300_K_cm²": {"HSE06": 3e-16, "DD-r²SCAN": 1.5e-17, "HISS": 4.2e-17, "r²SCAN": 1.8e-15}, "its_range_among_the_hybrids_in_decades": 1.3, "in_HSE06": {"coupling_eV_per_u½Å": 0.0053, "coupling_taken_at": "Si_In–v_In(+1)", "Sommerfeld_factor_at_300_K": 1.0, "coefficient_at_300_K_cm³_per_s": 1.6e-09, "cross_section_cm²": {"150 K": 2.2e-16, "450 K": 3.7e-16}, "its_activation_energy_near_300_K_eV": 0.02}}, "agreement_between_methods": {"the_level_lies": {"in the gap's upper half": "HSE06, DD-r²SCAN, HISS and r²SCAN"}, "the_lower_barrier_on_the_curves_is": {"neither, within 0.05 eV or both too high": "HSE06", "the electron's": "DD-r²SCAN and HISS", "the hole's": "r²SCAN"}, "the_electron's_capture_is": {"not inverted": "HSE06, DD-r²SCAN, HISS and r²SCAN"}, "the_hole's_capture_is": {"inverted": "HSE06, DD-r²SCAN, HISS and r²SCAN"}, "range_of_λ_among_the_hybrids_as_percent_of_its_mean": 12}, "atoms_in_HSE06": {"orbital_that_takes_the_carrier": "By Löwdin's projections at x = 0.5 and one k-point, which can make like atoms differ, it has 46% on O5 (mostly p) and 41% on O6 (mostly p), and 1% on the half of the atoms that is furthest from the defect.", "bonds_and_near_distances_that_change_most_Å_from_+1_to_0": ["O5–In1 2.508 → 2.303", "O1–O6 4.013 → 4.207", "In4–O6 2.466 → 2.272", "O6–In3 2.419 → 2.226", "In2–O5 2.412 → 2.232", "O5–O6 1.297 → 1.455", "O6–O9 3.645 → 3.790", "O7–O5 3.950 → 4.085", "In2–O11 2.182 → 2.271"], "shortest_distances_between_a_vacancy's_neighbours_Å": ["O–O 1.30 → 1.45 (2.96 in the perfect crystal)", "O–O 3.05 → 3.08 (2.83 in the perfect crystal)", "O–O 3.08 → 3.11 (2.81 in the perfect crystal)", "O–O 3.12 → 3.20 (2.81 in the perfect crystal)", "O–O 3.22 → 3.25 (2.81 in the perfect crystal)", "O–O 3.23 → 3.26 (2.83 in the perfect crystal)"], "columns": "atom | place at x = 0, in Å from the defect's middle | move to x = 1, in Å | moments at x = 0 and 1, in μB | Bader charges likewise", "nearest_atoms": ["Si1 | 0.15 -1.24 1.23 | -0.03 0.01 0.00 | 0.00 0.00 | 3.27 3.27", "O1 | -0.97 -0.53 0.28 | -0.06 -0.01 0.02 | 0.01 0.00 | -1.53 -1.53", "O2 | 1.30 -0.32 2.04 | -0.03 0.01 -0.01 | 0.00 0.00 | -1.53 -1.54", "O3 | -0.67 -2.35 2.19 | -0.02 0.00 0.01 | 0.00 0.00 | -1.53 -1.53", "O4 | 1.16 -2.23 0.29 | -0.03 0.01 0.00 | 0.00 0.00 | -1.50 -1.51", "O5 | 1.60 0.86 -0.84 | 0.05 -0.04 0.03 | 0.48 0.00 | -0.37 -0.68", "O6 | 1.62 1.73 -1.80 | 0.09 0.06 -0.09 | 0.45 0.00 | -0.41 -0.72", "O7 | -1.38 2.79 -2.56 | -0.07 0.01 -0.01 | 0.01 0.00 | -1.28 -1.28", "O8 | -1.04 -0.22 -2.93 | -0.03 -0.01 -0.01 | 0.00 0.00 | -1.27 -1.27", "O9 | -1.04 2.70 0.50 | -0.04 0.01 0.02 | 0.00 0.00 | -1.27 -1.27", "O10 | -1.17 0.35 2.92 | -0.02 0.01 0.01 | 0.00 0.00 | -1.30 -1.30", "In1 | 2.77 -1.36 -0.98 | -0.07 0.14 0.01 | 0.00 0.00 | 1.97 1.98", "In2 | 2.65 1.28 1.28 | -0.05 0.03 -0.13 | 0.01 0.00 | 1.98 1.98", "In3 | 2.80 1.17 -3.84 | -0.02 0.01 0.10 | 0.01 0.00 | 1.97 1.97", "In4 | 2.81 3.86 -1.48 | -0.04 -0.10 -0.04 | 0.00 0.00 | 1.96 1.97", "O11 | 4.04 2.17 2.72 | -0.01 -0.01 -0.03 | 0.00 0.00 | -1.31 -1.32"]}, "curves_in_HSE06": {"columns": "x | Q in u½Å | the cell's energy in eV above its own minimum, of Si_In–v_In(+1) | of Si_In–v_In(0). Brackets mark a point that the curve leaves out, as one charge's electrons are changing their state there or before it, and a dash one that wasn't obtained.", "points": ["-1.27 | -4.40 | 2.515 | (4.395)", "-0.96 | -3.32 | 1.422 | (3.462)", "-0.65 | -2.24 | 0.618 | (2.663)", "-0.33 | -1.14 | 0.153 | (1.930)", "0.00 | 0.00 | 0.000 | 1.211", "0.25 | 0.86 | 0.081 | 0.702", "0.50 | 1.73 | 0.315 | 0.315", "0.75 | 2.59 | 0.690 | 0.080", "1.00 | 3.45 | 1.182 | 0.000", "1.33 | 4.61 | (1.848) | 0.145", "1.68 | 5.79 | – | 0.609", "2.01 | 6.96 | – | 1.412", "2.36 | 8.16 | – | 2.615"]}, "host_crystal": {"primitive_cell_Å": ["5.0785 5.0785 5.0785", "5.0785 -5.0785 -5.0785", "-5.0785 5.0785 -5.0785"], "supercell_matrix": [[-1, 1, 0], [-1, -1, -2], [-1, -2, -1]], "nearest_image_Å": 14.4, "means_over_directions_in_r²SCAN": {"optical_permittivity": 4.31, "static_permittivity": 10.5, "mean_longitudinal_optical_phonon_meV": 70}, "masses_of_one_band_and_valley_in_HSE06": {"electron": {"density_of_states": 0.22, "harmonic_mean": 0.22}, "hole": {"density_of_states": 5.0, "harmonic_mean": 4.4}}}, "notes_on_the_results": {"notes_with_values_in_HSE06_unless_they_name_another_method": ["Si_In–v_In(0) is never the lowest charge (a negative U), by at least 0.03 eV: +1 and -2 are equal at 1.93 eV from the valence band's edge, though their lowest states and its own aren't all on one kind of site.", "At the other charge's structure Si_In–v_In(0) has a lower electronic state than the one whose values are given: by 0.13 eV in HSE06 (net spin 0 μB) and 0.08 eV in r²SCAN (net spin 0 μB)."]}, "run_times": ["HSE06 relaxation and search for lower electronic states in our DFT code, 3 runs (159 atoms): 22 to 32 s each on one H100.", "HSE06 in our DFT code: both charges' relaxations, the points of both curves, and the searches for lower electronic states (159 atoms): 218 s on one H100.", "HSE06 relaxation of the perfect supercell, and band edges in the primitive cell, in our DFT code (160 atoms): 18 s on one H200.", "HSE06 electron–phonon couplings with the band edges in our DFT code (159 atoms): 240 s on one H100.", "DD-r²SCAN in our DFT code: both charges' relaxations, the points of both curves, and the searches for lower electronic states (159 atoms): 342 s on one H100.", "DD-r²SCAN relaxation of the perfect supercell, and band edges in the primitive cell, in our DFT code (160 atoms): 17 s on one H100.", "HISS in our DFT code: both charges' relaxations, the points of both curves, and the searches for lower electronic states (159 atoms): 320 s on one H100.", "HISS relaxation of the perfect supercell, and band edges in the primitive cell, in our DFT code (160 atoms): 38 s on one H200.", "r²SCAN in our DFT code: both charges' relaxations, the points of both curves, and the searches for lower electronic states (159 atoms): 1,378 s on 32 vCPUs (AMD EPYC 9755).", "r²SCAN relaxation of the perfect supercell, and band edges in the primitive cell, in our DFT code (160 atoms): 28 s on 32 vCPUs (AMD EPYC)."]}